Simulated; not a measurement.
{"formula": "Y3AgN", "space_group": "Imma", "property": "electric field gradients and quadrupole couplings", "method": {"name": "r²SCAN", "program": "dft", "known_error": "In our tests on 74 crystals, 83 quadrupole couplings of various elements lay typically 10% from the measured ones, and within 25% four times in five, though small ones can be far off."}, "notes": ["The gradients are for atoms at rest. Vzz is the tensor's principal value of largest size. A coupling is the size of eQVzz/h, for the isotope's tabulated quadrupole moment Q (Stone, IAEA, INDC(NDS)-0833, 2021). A site's number counts its element's sites in the structure's order."], "caution": "Some of these results are doubtful; see the notes after them.", "values": {"sites": {"Y1": {"Vzz_1e21_V_per_m2": -11.2, "asymmetry": 0.06}, "Y2": {"Vzz_1e21_V_per_m2": -12.8, "asymmetry": 0.18}, "Ag": {"Vzz_1e21_V_per_m2": -4.92, "asymmetry": 0.31}, "N": {"Vzz_1e21_V_per_m2": -0.3, "asymmetry": 0.67, "Vzz_axis": "at 53° to its shortest bond (to Y)", "isotope": "14N", "quadrupole_coupling_size_MHz": 0.15, "highest_NQR_line_MHz": 0.138}}}, "structure": {"cell": {"a": 6.82, "b": 9.429, "c": 6.737}, "sites": [["Y", "4e", 0, 0.25, 0.0842], ["Y", "8g", 0.25, 0.5437, 0.25], ["Ag", "4e", 0, 0.25, 0.5108], ["N", "4a", 0, 0, 0]], "relaxed_in": "r²SCAN", "starting_structure": "a calculated one from the Alexandria database"}, "ground_state": {"method": "r²SCAN", "program": "dft", "energy_above_hull_meV_per_atom": 0, "magnetic_order": "none"}, "notes_on_the_results": {"notes": ["By Löwdin's projections, N's p orbital along the axis of Vzz holds 1.44 electrons, and the two across it 1.43 each on average. These counts move charge from anions to cations, so they compare only between sites with like neighbours, and to about 0.03 electron. In our tests an imbalance of under 0.2 electron followed the gradient poorly.", "At Y1, Y2 and Ag, a coarser mesh of k-points may change the gradient by up to a quarter, or by 0.04 × 10²¹ V/m² where it is small."]}, "run_times": {"this_property": ["r²SCAN single point with electric field gradients, 2 runs (10 atoms): 11 s (10×10×10 k-mesh) and 19 s (12×12×12 k-mesh) on 16 vCPUs (AMD EPYC).", "r²SCAN single point (10 atoms, 432 k-points): 27 s on 4 vCPUs (AMD EPYC).", "Together these used 9.8 vCPU-minutes."]}}